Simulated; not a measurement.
{"formula": "Mg4Se3S", "space_group": "Pmn2_1", "property": "point defect", "of": {"defect": "interstitial Mg"}, "method": {"name": "r²SCAN+rVV10 supercell at one k-point, searched from several starting structures in PBEsol, corrected for its size, and set against HSE06's band edges", "program": "VASP 6.6.1, with our DFT code for the band edges and the permittivity, and pydefect 0.10.1 for the correction", "known_error": "This sort of defect wasn't checked systematically, but donors' levels deeper than 0.1 eV were 0.4 eV from measured ones on average, and anion vacancies' 0.6 eV; formation energies were 0.5 eV off for Schottky and Frenkel pairs, nearly all in halides, and a like calculation of neutral oxygen vacancies was 0.8 eV off."}, "notes": ["Charges from +2 to 0 were calculated, in a supercell of 48 atoms whose images lie 9.8 Å apart. There, at one mean-value k-point, away from Γ, VASP relaxed seven defect structures with PBEsol, and then, with r²SCAN+rVV10, the best at each charge that the defect held. A relaxation stops, often at its first step in the second functional, once it is predicted to gain under 4 meV more in the first or 8 meV in the second, and that gain is counted. One that runs out of steps may have up to 50 meV left. The size correction (after Kumagai and Oba) uses a static permittivity of 6.4 to 7.0 by axis.", "Only its likeliest places were calculated, so a lower one may have been missed. Only the nearest neighbours are listed, so longer bonds may be left out. HSE06 often makes so wide a gap too narrow, by a few tenths of an eV or, in the widest, by over 2 eV, so levels may lie further from one edge or both than is given, and one just inside the true gap may be missed. The edges' error also passes into the formation energies of charged states, and of those with a shallow or localised carrier.", "The remaining notes are on the crystal's structure and ground state.", "The gap in r²SCAN+rVV10 is typically 20 to 30% too narrow, by our tests."], "caution": "Some of these results are doubtful; see the notes after them.", "values": {"host_band_gap_eV": 3.86, "stable_charges": [2, 1], "further_charges_may_be_stable": true, "transition_levels": [{"charges": "+2/+1", "above_valence_band_eV": null, "below_conduction_band_eV": null}], "formation_energy_with_fermi_level_at_valence_band_top_eV": {"+2": -3.66, "+1": null}, "formation_energy_with_fermi_level_in_mid_gap_eV": 0.2, "growth_for_these_energies": {"favours_the_defect": "most", "chemical_potentials_from_elements_at_0_K_eV": {"Mg": 0.0}, "in_equilibrium_with": ["the phases into which the crystal would decompose, in its place", "elemental Mg"]}, "opposite_growth": {"chemical_potentials_from_elements_at_0_K_eV": {"Mg": -2.88}, "in_equilibrium_with": ["the phases into which the crystal would decompose, in its place", "solid MgS from the Materials Project", "solid MgSe₂ from the Materials Project"], "adds_to_formation_energy_eV": 2.88}, "unpaired_electrons": {"+2": 0, "+1": 1}}, "structure": {"cell": {"a": 8.323, "b": 7.207, "c": 6.699}, "sites": [["Mg", "2a", 0, 0.1541, 0], ["Mg", "2a", 0, 0.8302, 0.4823], ["Mg", "4b", 0.2429, 0.6712, 0.0006], ["Se", "2a", 0, 0.163, 0.6161], ["Se", "4b", 0.2492, 0.3322, 0.1167], ["S", "2a", 0, 0.8316, 0.1162]], "relaxed_in": "r²SCAN+rVV10", "starting_structure": "a calculated one from the Alexandria database"}, "ground_state": {"method": "r²SCAN+rVV10", "program": "our DFT code", "energy_above_hull_meV_per_atom": 29, "magnetic_order": "none"}, "notes_on_the_results": {"notes": ["Aligned by the mean electrostatic potential, HSE06's valence-band top lies 0.36 eV below r²SCAN+rVV10's, and its conduction-band bottom 0.03 eV above r²SCAN+rVV10's, whose gap is 3.47 eV with the supercell's settings. Unless it is said below, a deep level stays put while those edges move, so its depth changes by that edge's shift.", "It isn't known whether the defect can turn negative.", "At a charge of +2, it has 5 Se at 2.67 to 2.88 Å, 1 S at 2.93 Å and 3 Mg at 2.99 to 3.03 Å. At a charge of +1 the defect has the localised electron. 32% of its orbital is on one Mg, with 36% in all on four Se and 8% on one S nearby. The Mg's 5 bonds to Se, of 2.67 to 2.88 Å, change by between −0.11 and +0.41 Å, and its bond to S, of 2.93 Å, lengthens by 0.43 Å. The Mg moves 0.32 Å relative to those neighbours.", "At a charge of 0 it or the atoms near it can rearrange, but the best such structure that was found misses being stable by 0.15 eV where it comes nearest: it has 3 Se at 2.56 to 2.63 Å and 3 Mg at 2.77 to 2.94 Å.", "These energies put the crystal 29 meV per atom above its competing phases of other formulas, which is within the functional's error, so it is taken as level with them, which narrows the chemical potentials' range or fixes them.", "The following capture's numbers are only for information, and aren't settled, since the energy of one of its two charges isn't. At a charge of +1 the defect can capture a hole from the valence-band top, which frees 2.79 eV. The atoms then move, by 5.8 amu^½ Å in mass-weighted distance, and give 0.84 eV to phonons, so the emission peaks at 1.95 eV. Of that relaxation, 0.18 eV is the correction for the cell's size, mostly for the ions' polarisation beyond it. The motion and its forces are only those within the cell. By the forces that set off that motion, the phonons' mean energy is 28 meV, and so the Huang–Rhys factor is 30. That makes the band 0.36 eV wide at half its height in the cold, and 0.51 eV at 300 K. The two states' parabolas cross 1.1 eV up, which is the classical barrier to capture without light. Any error in HSE06's gap passes into these energies.", "These further numbers aren't settled. By r²SCAN+rVV10's own states, at +2, +1 and 0, without the trapped one, (+1/0) lies 0.26 eV below the conduction-band bottom.", "At a charge of +1 the electron is loosely trapped. In our tests such ones came out up to 1.1 eV deeper than in HSE06, so that charge's energy and levels aren't settled. Whether a charge more negative than +1 is stable isn't known, since that turns on an energy that this method can't give.", "These numbers aren't settled, and are only for information. With the Fermi level at the valence-band top, the formation energy came out at −0.88 eV at a charge of +1 and 2.91 eV or less at 0. A bound isn't a run's energy, but that of the next charge with a weakly bound carrier added. A localised carrier's energy is from an orbital of the distorted cell without it, and moves with its band edge from r²SCAN to HSE06. Counted from the valence-band top, the runs put the level (+2/+1) at 2.79 eV.", "With the Fermi level less than 1.83 eV above the valence-band top its energy is below zero, so it would form until it had pushed the Fermi level back.", "The remaining notes are on the crystal's structure and ground state.", "Learned potentials relaxed some other structures of this formula and put them higher, and DFT didn't calculate them, so one may still be lower."]}, "run_times": {"this_property": ["Our DFT code, r²SCAN single point, 2 runs (16 atoms): 16 s (24 k-points) and 39 s (96 k-points) on 4 vCPUs (AMD EPYC).", "Our DFT code, r²SCAN single point with band energies (16 atoms, 24 k-points, bands at 72 k-points): 21 s on 16 vCPUs (AMD EPYC).", "Our DFT code, r²SCAN single point with band energies, 3 runs (16 atoms): from 16 s (24 k-points, bands at 5 k-points) to 25 s (54 k-points, bands at 4 k-points) on 4 vCPUs (AMD EPYC), summing to 60 s.", "Our DFT code, HSE06 single point (16 atoms, 3×3×3 k-mesh): 69 s on 16 vCPUs (AMD EPYC).", "Our DFT code, r²SCAN DFPT Γ-point phonons, permittivity and Born charges with their ground state (16 atoms, 24 k-points, further k-points of its own for the field's response): 83 s on 16 vCPUs (AMD EPYC).", "pydefect, finite-size charge corrections, 13 runs: 2 to 4 s each on 4 vCPUs (Intel Xeon), summing to 37 s.", "Its runs, timed or not, include those on the perfect crystal, and any on an element, but not those behind its hull of competing phases."]}}